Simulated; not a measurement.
{"series": "HfBr2* → HfBr* + Br*, on the clean faces of conductors", "what_changes": "the face", "about": "These values are gathered from the members' own records, and the series may have further members that aren't given here. A pair of members is compared in the methods that have both. The methods disagree on it if two put it in opposite orders, each by more than any stated margin, and it's otherwise too close to tell if one is within that margin. Signs are counted likewise. A percentage is null where the mean size is within the margin. Agreement between methods doesn't show that they're right.", "quantities": [{"quantity": "the reaction's energy, in eV", "methods_and_checks": ["Plane-wave PAW DFT. rev-vdW-DF2 made the structures and vibrations, from starts that learned potentials proposed, and r²SCAN+rVV10, optB88-vdW and RPBE are single points on those structures. optB88-vdW is close kin to rev-vdW-DF2, so their agreement shows little, and RPBE has no dispersion, so it binds large fragments too weakly. A star marks what is adsorbed. Each fragment is alone in its cell on a clean face, where a film that grows is crowded and rough. Energies are electronic, with no zero-point energy unless they say so. Against 9 binding energies of H, O and small molecules on Ru, Rh and Ir, derived from measurements, the mean absolute error was 0.33 eV (29% of the mean size) in rev-vdW-DF2, 0.49 (43%) in r²SCAN+rVV10, 0.33 (29%) in optB88-vdW and 0.29 (25%) in RPBE. In rev-vdW-DF2, all of them were too strong. RPBE's error is mostly that of NH₃ and two alkanes, which it binds too weakly or not at all. In rev-vdW-DF2, 7 differences between them of over 0.2 eV (0.61 on average) were 25% off, and 100% had the right sign. So rev-vdW-DF2 missed our pass mark (0.2 eV and 25%, with differences under 50% off and 85% right in sign). Trends between faces are barely tested. No measured case had a halogen, a precursor or a large ligand, or was on Mo or a compound. In all 26 whole reactions that were checked against tabulated enthalpies (of metal halides, carbonyls and RuO₄), all four methods put the way from the gaseous precursor to the film too far uphill, by a mean 1.6 to 1.9 eV a molecule (47% to 57% of the mean size). Their spread doesn't show this error, and how it's shared among the steps is unknown."], "members": [{"member": "HfN(100)", "rev-vdW-DF2": 0.88, "r²SCAN+rVV10": 0.7, "optB88-vdW": 0.81, "RPBE": 0.66}, {"member": "HfSi(210)", "rev-vdW-DF2": 1.03, "r²SCAN+rVV10": 1.19, "optB88-vdW": 1.0, "RPBE": 0.98}], "agreement": {"margin": 0.05, "all methods but RPBE": {"on_each_member's_sign": {"agree": 2, "disagree": 0}, "on_each_pair's_order": {"agree": 1, "disagree": 0}}, "all methods": {"on_each_member's_sign": {"agree": 2, "disagree": 0}, "on_each_pair's_order": {"agree": 1, "disagree": 0}}, "r²SCAN+rVV10 against rev-vdW-DF2": {"on_each_member's_sign": {"agree": 2, "disagree": 0}, "on_each_pair's_order": {"agree": 1, "disagree": 0}, "mean_difference": -0.01, "mean_absolute_difference_as_percent_of_the_mean_size": 17.8, "mean_absolute_difference_in_changes_between_members_as_percent_of_their_mean_size": 226.7}, "optB88-vdW against rev-vdW-DF2": {"on_each_member's_sign": {"agree": 2, "disagree": 0}, "on_each_pair's_order": {"agree": 1, "disagree": 0}, "mean_difference": -0.05, "mean_absolute_difference_as_percent_of_the_mean_size": 5.2, "mean_absolute_difference_in_changes_between_members_as_percent_of_their_mean_size": 26.7}, "RPBE against rev-vdW-DF2": {"on_each_member's_sign": {"agree": 2, "disagree": 0}, "on_each_pair's_order": {"agree": 1, "disagree": 0}, "mean_difference": -0.135, "mean_absolute_difference_as_percent_of_the_mean_size": 14.1, "mean_absolute_difference_in_changes_between_members_as_percent_of_their_mean_size": 113.3}}}, {"quantity": "the barrier, as the rise from the reactants to the highest of them, the top and the products, in eV", "methods_and_checks": ["Plane-wave PAW DFT. rev-vdW-DF2 made the structures and vibrations, from starts that learned potentials proposed, and r²SCAN+rVV10, optB88-vdW and RPBE are single points on those structures. optB88-vdW is close kin to rev-vdW-DF2, so their agreement shows little, and RPBE has no dispersion, so it binds large fragments too weakly. A star marks what is adsorbed. Each fragment is alone in its cell on a clean face, where a film that grows is crowded and rough. Energies are electronic, with no zero-point energy unless they say so. Against 15 barriers of small molecules on Ru, Rh, Ir and NiAl, derived from measurements (three are those of functionals that match molecular beams, one of them RPBE), the mean absolute error was 0.41 eV (46% of the mean size) in rev-vdW-DF2, 0.50 (55%) in r²SCAN+rVV10, 0.35 (39%) in optB88-vdW and 0.16 (18%) in RPBE. On average rev-vdW-DF2 put the 7 from the gas 0.56 eV (77%) too low, the 5 splittings on the surface 0.29 eV (31%) too low and the 3 recombinations 0.28 eV (22%) too high. In rev-vdW-DF2, 29 differences between them of over 0.2 eV (0.87 on average) were 58% off, and 86% had the right sign. So rev-vdW-DF2 missed our pass mark (0.2 eV and 25%, with differences under 50% off and 85% right in sign). RPBE met it. Trends between faces are barely tested. No measured case had a halogen, a precursor or a large ligand, or was on Mo or a silicide. In all 26 whole reactions that were checked against tabulated enthalpies (of metal halides, carbonyls and RuO₄), all four methods put the way from the gaseous precursor to the film too far uphill, by a mean 1.6 to 1.9 eV a molecule (47% to 57% of the mean size). Their spread doesn't show this error, and how it's shared among the steps is unknown."], "members": [{"member": "HfN(100)", "rev-vdW-DF2": 1.11, "r²SCAN+rVV10": 1.06, "optB88-vdW": 1.06, "RPBE": 1.09}, {"member": "HfSi(210)", "rev-vdW-DF2": 1.07, "r²SCAN+rVV10": 1.24, "optB88-vdW": 1.08, "RPBE": 1.18}], "agreement": {"margin": 0.05, "all methods but RPBE": {"on_each_member's_sign": {"agree": 2, "disagree": 0}, "on_each_pair's_order": {"agree": 0, "disagree": 0, "too_close_to_tell": 1}}, "all methods": {"on_each_member's_sign": {"agree": 2, "disagree": 0}, "on_each_pair's_order": {"agree": 0, "disagree": 0, "too_close_to_tell": 1}}, "r²SCAN+rVV10 against rev-vdW-DF2": {"on_each_member's_sign": {"agree": 2, "disagree": 0}, "on_each_pair's_order": {"agree": 0, "disagree": 0, "too_close_to_tell": 1}, "mean_difference": 0.06, "mean_absolute_difference_as_percent_of_the_mean_size": 10.1, "mean_absolute_difference_in_changes_between_members_as_percent_of_their_mean_size": null}, "optB88-vdW against rev-vdW-DF2": {"on_each_member's_sign": {"agree": 2, "disagree": 0}, "on_each_pair's_order": {"agree": 0, "disagree": 0, "too_close_to_tell": 1}, "mean_difference": -0.02, "mean_absolute_difference_as_percent_of_the_mean_size": 2.8, "mean_absolute_difference_in_changes_between_members_as_percent_of_their_mean_size": null}, "RPBE against rev-vdW-DF2": {"on_each_member's_sign": {"agree": 2, "disagree": 0}, "on_each_pair's_order": {"agree": 0, "disagree": 0, "too_close_to_tell": 1}, "mean_difference": 0.045, "mean_absolute_difference_as_percent_of_the_mean_size": 6.0, "mean_absolute_difference_in_changes_between_members_as_percent_of_their_mean_size": null}}}]}